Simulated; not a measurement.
{"material": "amorphous Al₀.₆Si₀.₄O₁.₇ on Si", "family": "amorphous insulators on silicon, germanium and other cubic channels", "design": {"channel": "Si", "host": "Al", "guest": "Si", "share": 0.4, "nitrogen": 0}, "what": "one cell of amorphous Al₀.₆Si₀.₄O₁.₇", "formula": "Al26O73Si17", "method": "Quenched from the melt with the learned potential PET-MAD, which also gave the vibrations, and relaxed with its cell in r²SCAN (our DFT code). The gap with vibrations is from one snapshot, so its difference from the gap at rest is noisy. A gap is at Γ. It passes over one filled level for every 20 anions, and up to as many empty ones that are spread over fewer than ten atoms. The optical permittivity is from r²SCAN in VASP.", "check_against_measurements": {"summary": "This method failed its check, against internal photoemission from one group on 12 channels and photoemission from seven groups on silicon. Between channels, a change in the insulator's conduction edge over the channel's valence edge was 0.68 eV off (root mean square), where 0.5 was allowed and predicting no change gives 0.70. A change of insulator was 0.69 eV off for electrons, against 0.64, and 0.87 for holes, against 0.92. Without silica, both were about twice as far off as predicting no change. Against internal photoemission, the conduction edges of insulators other than silica lay 0.5 eV too low on silicon, on average, and 0.5 eV too high on germanium. Barriers for holes were 0.7 eV too high on average, and Al₂O₃'s and HfO₂'s on silicon 0.9 to 2.3 eV too high. Nine of the alloy channels weren't compared, SiGe among them. The channel's gap, which the barrier for electrons subtracts, is unchecked, as are the density, the permittivity and the bonds.", "properties": {}}, "caveats": ["By our own rule, a cell is partly crystallised if its cations' strongest Bragg peak is over half a perfect crystal's. Glassy ones have 0.15 to 0.4 of it, and some lie between.", "The hybrid's gaps of these glasses can miss those of real films by about 2 eV either way. Silica's is 9.9 eV against a measured 8.9 (Afanas'ev and Stesmans, 2000)."], "quench_ps": 13.8, "partly_crystallised": false, "density_g_cm3": 2.517, "optical_permittivity_zz": 2.374, "gap_ev": {"r2scan": 4.791, "hse06": 5.903, "dielectric_dependent_pbe0": 8.409, "dielectric_dependent_pbe0_with_vibrations": 8.088}, "cations": {"Al": {"anions_around": 4.192, "median_bond_angstrom": 1.792}, "Si": {"anions_around": 4.0, "median_bond_angstrom": 1.613}}, "largest_force_left_ev_angstrom": 0.032, "structure_from_learned_potential": {"lattice_angstrom": [[11.629, 0.0, 0.0], [0.0, 11.629, 0.0], [0.0, 0.0, 11.629]], "sites_fractional": [["O", 0.1148, 0.052, 0.1271], ["Al", 0.4734, 0.3662, 0.2246], ["O", 0.4308, 0.2607, 0.9674], ["O", 0.6558, 0.1383, 0.6825], ["Al", 0.0564, 0.2648, 0.93], ["O", 0.8682, 0.007, 0.1023], ["Si", 0.9424, 0.8797, 0.3896], ["Si", 0.1067, 0.6533, 0.7826], ["Si", 0.698, 0.4715, 0.5937], ["O", 0.2873, 0.34, 0.7643], ["O", 0.0211, 0.409, 0.9057], ["Al", 0.3051, 0.5923, 0.9002], ["O", 0.0487, 0.4189, 0.172], ["Si", 0.4576, 0.1701, 0.0682], ["O", 0.894, 0.0919, 0.6144], ["Si", 0.0661, 0.5549, 0.2053], ["Al", 0.2044, 0.9603, 0.3733], ["Al", 0.9093, 0.9413, 0.6501], ["O", 0.6233, 0.9829, 0.2394], ["Si", 0.147, 0.5498, 0.4549], ["O", 0.124, 0.7544, 0.6965], ["O", 0.7183, 0.3362, 0.6335], ["O", 0.5393, 0.0694, 0.0214], ["O", 0.225, 0.5756, 0.7632], ["O", 0.7075, 0.9136, 0.9689], ["Si", 0.3782, 0.8412, 0.998], ["O", 0.6467, 0.0188, 0.5072], ["O", 0.0576, 0.9458, 0.3482], ["Si", 0.8313, 0.8878, 0.0443], ["O", 0.8229, 0.5161, 0.5558], ["O", 0.616, 0.474, 0.4811], ["Si", 0.2943, 0.1327, 0.5387], ["O", 0.9654, 0.8544, 0.5309], ["O", 0.2608, 0.0948, 0.41], ["O", 0.3065, 0.4661, 0.9812], ["O", 0.148, 0.7722, 0.1331], ["O", 0.2431, 0.6323, 0.5174], ["Al", 0.8488, 0.6985, 0.2163], ["Si", 0.2448, 0.0155, 0.1227], ["O", 0.3338, 0.1185, 0.1119], ["O", 0.9476, 0.2012, 0.2521], ["Al", 0.579, 0.592, 0.8174], ["Al", 0.0449, 0.7396, 0.029], ["O", 0.9372, 0.8263, 0.9789], ["Al", 0.9254, 0.323, 0.1512], ["Al", 0.1109, 0.8571, 0.5941], ["Si", 0.718, 0.4174, 0.9247], ["O", 0.4749, 0.8604, 0.1039], ["O", 0.8323, 0.9606, 0.3804], ["O", 0.6127, 0.5052, 0.9328], ["O", 0.9351, 0.3374, 0.4654], ["Al", 0.5472, 0.0343, 0.621], ["O", 0.4546, 0.6386, 0.4396], ["O", 0.1804, 0.1424, 0.6139], ["Al", 0.0537, 0.1172, 0.6866], ["Al", 0.8623, 0.2616, 0.3616], ["O", 0.976, 0.635, 0.1325], ["O", 0.815, 0.4746, 0.8445], ["O", 0.9856, 0.5907, 0.7719], ["O", 0.4048, 0.4818, 0.5886], ["Al", 0.3129, 0.3259, 0.9075], ["Al", 0.4797, 0.8001, 0.7484], ["O", 0.2718, 0.9252, 0.0189], ["Al", 0.6049, 0.959, 0.0929], ["Al", 0.3791, 0.3407, 0.6513], ["O", 0.4256, 0.6069, 0.8035], ["O", 0.3389, 0.2694, 0.5161], ["O", 0.4071, 0.8451, 0.8681], ["O", 0.9563, 0.3851, 0.6864], ["O", 0.3957, 0.7474, 0.6332], ["O", 0.8094, 0.3611, 0.2532], ["Si", 0.4832, 0.5104, 0.4674], ["O", 0.771, 0.5755, 0.2238], ["Al", 0.2219, 0.4019, 0.1005], ["Al", 0.3042, 0.3427, 0.3799], ["O", 0.4053, 0.0725, 0.5976], ["O", 0.9183, 0.7585, 0.33], ["O", 0.8071, 0.8918, 0.7386], ["O", 0.0564, 0.9654, 0.6873], ["O", 0.1986, 0.5597, 0.1457], ["Al", 0.3599, 0.7588, 0.4792], ["O", 0.7776, 0.7995, 0.136], ["Al", 0.9764, 0.1013, 0.1377], ["Al", 0.3348, 0.6061, 0.657], ["O", 0.7542, 0.1728, 0.4136], ["Al", 0.6848, 0.8746, 0.8142], ["O", 0.0423, 0.1753, 0.8179], ["Al", 0.7558, 0.1244, 0.56], ["O", 0.1913, 0.2891, 0.0003], ["O", 0.5646, 0.9254, 0.7229], ["O", 0.3451, 0.7179, 0.243], ["O", 0.3119, 0.3571, 0.2191], ["Si", 0.9467, 0.4605, 0.8039], ["O", 0.4326, 0.8646, 0.4003], ["O", 0.0895, 0.5977, 0.3336], ["Si", 0.6382, 0.2709, 0.7305], ["O", 0.2231, 0.8609, 0.4913], ["O", 0.5116, 0.2315, 0.1812], ["O", 0.0417, 0.5327, 0.5418], ["O", 0.1313, 0.6766, 0.92], ["Si", 0.2574, 0.6915, 0.1442], ["O", 0.7744, 0.4042, 0.0564], ["O", 0.1948, 0.4265, 0.4207], ["Al", 0.4142, 0.855, 0.2564], ["O", 0.4418, 0.4115, 0.3725], ["O", 0.6837, 0.2963, 0.8604], ["Al", 0.6994, 0.0224, 0.3612], ["O", 0.5085, 0.3009, 0.7081], ["O", 0.6092, 0.7401, 0.8144], ["O", 0.3344, 0.7008, 0.0199], ["Si", 0.9398, 0.4389, 0.5581], ["O", 0.5892, 0.4507, 0.193], ["O", 0.6331, 0.541, 0.6905], ["Si", 0.7245, 0.4547, 0.185], ["O", 0.962, 0.2258, 0.0431], ["O", 0.2839, 0.9428, 0.2401]]}, "structure_after_r2scan": {"lattice_angstrom": [[11.327, -0.254, -0.444], [-0.254, 12.121, -0.059], [-0.444, -0.059, 11.298]], "sites_fractional": [["O", 0.121, 0.0574, 0.1298], ["Al", 0.4748, 0.3588, 0.2279], ["O", 0.4457, 0.2761, 0.997], ["O", 0.6743, 0.1716, 0.6616], ["Al", 0.0619, 0.2621, 0.9262], ["O", 0.8663, 0.0094, 0.1272], ["Si", 0.9377, 0.87, 0.3859], ["Si", 0.1043, 0.654, 0.7817], ["Si", 0.6874, 0.5082, 0.5848], ["O", 0.2972, 0.3668, 0.7752], ["O", 0.0411, 0.4015, 0.896], ["Al", 0.3367, 0.5827, 0.9097], ["O", 0.0543, 0.424, 0.1575], ["Si", 0.4697, 0.1733, 0.0844], ["O", 0.9104, 0.0827, 0.6056], ["Si", 0.0675, 0.5548, 0.2049], ["Al", 0.2029, 0.955, 0.3662], ["Al", 0.9172, 0.9402, 0.6486], ["O", 0.5858, 0.9518, 0.2425], ["Si", 0.1267, 0.5094, 0.462], ["O", 0.1214, 0.7537, 0.6972], ["O", 0.6533, 0.378, 0.6082], ["O", 0.5714, 0.0969, 0.0421], ["O", 0.2328, 0.5952, 0.7888], ["O", 0.7065, 0.9217, 0.9764], ["Si", 0.3524, 0.8428, 0.9737], ["O", 0.6619, 0.0168, 0.5189], ["O", 0.0489, 0.9464, 0.3462], ["Si", 0.8308, 0.8922, 0.0639], ["O", 0.8146, 0.5008, 0.5303], ["O", 0.5988, 0.5582, 0.4819], ["Si", 0.3021, 0.1357, 0.5395], ["O", 0.9636, 0.8518, 0.5318], ["O", 0.2532, 0.0867, 0.4125], ["O", 0.3211, 0.4703, 0.0013], ["O", 0.1525, 0.7675, 0.1447], ["O", 0.2007, 0.5874, 0.5571], ["Al", 0.8503, 0.69, 0.2143], ["Si", 0.2465, 0.0092, 0.1135], ["O", 0.3464, 0.0991, 0.0848], ["O", 0.9544, 0.2097, 0.2519], ["Al", 0.599, 0.6126, 0.8197], ["Al", 0.0348, 0.7438, 0.0358], ["O", 0.9367, 0.8432, 0.9975], ["Al", 0.9266, 0.3244, 0.1437], ["Al", 0.1171, 0.8528, 0.5948], ["Si", 0.7379, 0.44, 0.9231], ["O", 0.4659, 0.8764, 0.0642], ["O", 0.8124, 0.9235, 0.3703], ["O", 0.6386, 0.527, 0.9383], ["O", 0.8529, 0.2795, 0.498], ["Al", 0.5641, 0.0482, 0.6252], ["O", 0.3845, 0.6309, 0.4244], ["O", 0.1978, 0.15, 0.6242], ["Al", 0.0686, 0.1089, 0.6852], ["Al", 0.8444, 0.2402, 0.3452], ["O", 0.9729, 0.6321, 0.1301], ["O", 0.8486, 0.5057, 0.8734], ["O", 0.0059, 0.5626, 0.7301], ["O", 0.4075, 0.4846, 0.5929], ["Al", 0.3255, 0.3352, 0.9221], ["Al", 0.4765, 0.8171, 0.7435], ["O", 0.2438, 0.9156, 0.0065], ["Al", 0.595, 0.9638, 0.0814], ["Al", 0.3793, 0.3473, 0.6572], ["O", 0.4433, 0.5939, 0.8058], ["O", 0.3429, 0.2696, 0.515], ["O", 0.3706, 0.8427, 0.8381], ["O", 0.9036, 0.3709, 0.6998], ["O", 0.3978, 0.7359, 0.6303], ["O", 0.8169, 0.36, 0.2606], ["Si", 0.4592, 0.5286, 0.4639], ["O", 0.7731, 0.5684, 0.2265], ["Al", 0.2185, 0.4092, 0.1042], ["Al", 0.311, 0.3399, 0.3772], ["O", 0.4187, 0.0777, 0.5936], ["O", 0.9346, 0.7494, 0.3296], ["O", 0.8171, 0.8989, 0.7439], ["O", 0.0758, 0.9638, 0.6855], ["O", 0.2073, 0.5684, 0.1614], ["Al", 0.363, 0.7678, 0.4769], ["O", 0.7763, 0.7942, 0.1408], ["Al", 0.9821, 0.1081, 0.14], ["Al", 0.3274, 0.5992, 0.6645], ["O", 0.7466, 0.1353, 0.3765], ["Al", 0.6944, 0.8848, 0.8178], ["O", 0.0508, 0.1689, 0.816], ["Al", 0.7757, 0.1376, 0.544], ["O", 0.2013, 0.2926, 0.0041], ["O", 0.5681, 0.942, 0.7321], ["O", 0.378, 0.74, 0.2267], ["O", 0.3131, 0.3503, 0.2178], ["Si", 0.9546, 0.4599, 0.8025], ["O", 0.4513, 0.8661, 0.4148], ["O", 0.066, 0.5728, 0.3443], ["Si", 0.6333, 0.2917, 0.7143], ["O", 0.2244, 0.8494, 0.4834], ["O", 0.5039, 0.2211, 0.2187], ["O", 0.0239, 0.4327, 0.5148], ["O", 0.0833, 0.6796, 0.9165], ["Si", 0.2673, 0.6974, 0.145], ["O", 0.7886, 0.4013, 0.0602], ["O", 0.2016, 0.4202, 0.4018], ["Al", 0.4414, 0.8754, 0.2617], ["O", 0.4517, 0.4166, 0.3783], ["O", 0.7016, 0.3308, 0.8412], ["Al", 0.6869, 0.9954, 0.3663], ["O", 0.4955, 0.2785, 0.7245], ["O", 0.6057, 0.7588, 0.8184], ["O", 0.3208, 0.7044, 0.0067], ["Si", 0.8993, 0.3989, 0.5606], ["O", 0.5925, 0.4329, 0.1821], ["O", 0.6779, 0.577, 0.7027], ["Si", 0.731, 0.4482, 0.1866], ["O", 0.9645, 0.2254, 0.0384], ["O", 0.2953, 0.947, 0.2389]]}, "run_times": ["r²SCAN and HSE06 on the channel's crystal in our DFT code (8 atoms): 26 s on 16 vCPUs (Intel Xeon).", "melt, quench and vibrations of the glass with PET-MAD, 6 runs (116 atoms): 2,317 to 2,415 s each on 4 vCPUs (AMD EPYC).", "r²SCAN relaxation of the glass in our DFT code, 6 runs (116 atoms): 118 to 211 s each on 16 vCPUs (AMD EPYC, Intel Xeon).", "levels of the glass in our DFT code, once with HSE06 and twice with dielectric-dependent PBE0, 6 runs (116 atoms): 167 to 314 s each on 16 vCPUs (AMD EPYC, Intel Xeon).", "melt and quench of the insulator on the channel with PET-MAD, 10 runs (239 atoms): 591 to 939 s each on 16 vCPUs (Intel Xeon).", "r²SCAN relaxation of the stack in our DFT code, 10 runs (239 atoms): 81 to 166 s each on 16 vCPUs (AMD EPYC)."]}